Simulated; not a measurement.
{"formula": "TiNi3Zn2", "space_group": "P-3m1", "property": "orbital make-up of the electronic states", "method": {"name": "r²SCAN, with Löwdin's projections of the states", "program": "our DFT code", "known_error": "In our tests on 61 crystals, our DFT code and VASP agreed within 0.05 eV on a centre and 1 point on a share nine times in ten, but another choice of orbitals often changes a share by 10 to 60% of itself, and typically moves a centre by 0.1 eV, or by 0.3 for an early metal's d and 0.7 for a metal's p."}, "notes": ["Our DFT code projects the states on free atoms' orbitals, made orthogonal by Löwdin's method, and our own script averages over energy, so counts and shares are approximate.", "A shell's centre is the mean energy of the middle 80% of its filled states, over all its element's atoms, and its marks are the means around their 10% and 90% points. Its count includes its share of the bonds, so a formally empty shell has one too.", "In our tests against measurement (in arXiv:1505.05245 and arXiv:2007.11150), r²SCAN put the d states of Zn and Cd 1.6 to 3.2 eV too high.", "Energies are from the Fermi level, and states are counted down to −12 eV, or −17 for Ti 3d and Zn 3d. A shell may have gaps between its marks, so its centre is a mean and needn't be a level. Weight in a distant band can pull a mark far out, and the centre too.", "Densities of states are of both spins, and are converged to about 5%, except beside narrow peaks and in dips. Those at the Fermi level are averaged over about 0.1 eV, so beside a steep edge they take in its tail.", "The rest of the states lies in shells that aren't named, such as most elements' outer s, or in no orbital, as between the atoms. Most metals' empty p shells aren't projected on, so their neighbours' counts and shares take in part of that weight."], "caution": "The crystal's structure or ground state is in some doubt; see the notes after the results.", "values": {"filled_shells": {"Ti 3d": {"electrons_per_atom": 3.1, "centre_eV": -2.51, "lower_mark_eV": -5.1, "upper_mark_eV": -0.4}, "Ni 3d": {"electrons_per_atom": 8.9, "centre_eV": -2.18, "lower_mark_eV": -3.5, "upper_mark_eV": -1.1}, "Zn 3d": {"electrons_per_atom": 10.0, "centre_eV": -7.38, "lower_mark_eV": -7.7, "upper_mark_eV": -6.8}}, "states_at_the_fermi_level_per_eV_per_atom": 0.53, "mean_states_per_eV_per_atom_in_ranges_from_the_fermi_level": {"−1.5 to 0 eV": 0.78, "−0.3 to 0 eV": 0.65, "0 to 0.3 eV": 0.62, "0 to 1.5 eV": 0.56}, "shares_at_the_fermi_level_percent": {"Ni 3d": 48, "Ti 3d": 27, "Zn 3d": 1, "the rest": 24}, "states_at_the_fermi_level_per_eV_per_atom_of_its_element": {"Ti 3d": 0.88, "Ni 3d": 0.51, "Zn 3d": 0.011}}, "structure": {"cell": {"a": 4.091, "c": 9.986}, "sites": [["Ti", "2d", "1/3", "2/3", 0.1694], ["Ni", "2c", 0, 0, 0.254], ["Ni", "2d", "1/3", "2/3", 0.4165], ["Ni", "2d", "1/3", "2/3", 0.916], ["Zn", "1a", 0, 0, 0], ["Zn", "1b", 0, 0, 0.5], ["Zn", "2d", "1/3", "2/3", 0.6654]], "relaxed_in": "r²SCAN", "starting_structure": "a calculated one from the Alexandria database"}, "ground_state": {"method": "r²SCAN", "program": "our DFT code", "energy_above_hull_meV_per_atom": 16, "magnetic_order": "ferrimagnetic", "kind_of_order_is_decided_in_this_method": false}, "notes_on_the_results": {"notes": ["Within 1.5 eV of the Fermi level the density of states, per eV and atom and averaged over about 0.1 eV, is highest (2.10) at the lower end of that range. Within 1.5 eV of the Fermi level it is lowest (0.29) at −0.65 eV.", "The remaining notes are on the crystal's structure and ground state.", "DFT often gives a metal weak moments that the real one lacks, so this one's may not be real."]}, "run_times": {"this_property": ["Our DFT code, r²SCAN single point with density of states (12 atoms, 400 k-points, 2,527-point k-mesh for the density of states, spin-polarised): 73 s on 16 vCPUs (AMD EPYC)."]}}